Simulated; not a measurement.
{"formula": "K2NpSe3", "space_group": "C2/m", "property": "orbital make-up of the electronic states", "method": {"name": "r²SCAN+rVV10, with Löwdin's projections of the states", "program": "our DFT code", "known_error": "In our tests on 61 crystals, our DFT code and VASP agreed within 0.05 eV on a centre and 1 point on a share nine times in ten, but another choice of orbitals often changes a share by 10 to 60% of itself, and typically moves a centre by 0.1 eV, or by 0.3 for an early metal's d and 0.7 for a metal's p."}, "notes": ["Our DFT code projects the states on free atoms' orbitals, made orthogonal by Löwdin's method, and our own script averages over energy, so counts and shares are approximate.", "The remaining notes are on the crystal's structure and ground state.", "A partly filled 5f shell has several states in r²SCAN, and a calculation can end in one that is up to 0.1 eV per atom above the lowest, with another gap and another ranking of the magnetic orders.", "The ground state's moments on neptunium are the spins alone, without the orbital moments that spin–orbit coupling brings. The real moments on neptunium, and their order, may be quite different, or they may vanish.", "r²SCAN puts the filled 5f levels of neptunium too high and the empty ones too low, so the real gap may be much wider than r²SCAN's.", "With spin–orbit coupling a gap in r²SCAN+rVV10 is usually too narrow, so it needn't be nearer the real one than the gap without.", "r²SCAN+rVV10 can choose the wrong magnetic order, or give one to a crystal that really has none."], "structure": {"cell": {"a": 7.469, "b": 12.922, "c": 7.967, "beta": 108.38}, "sites": [["K", "2a", 0, 0, 0], ["K", "2d", 0, 0.5, 0.5], ["K", "4g", 0, 0.3456, 0], ["Np", "4h", 0, 0.1678, 0.5], ["Se", "4i", 0.2014, 0, 0.7093], ["Se", "8j", 0.2423, 0.1854, 0.2867]], "relaxed_in": "r²SCAN+rVV10", "starting_structure": "a calculated one from the Alexandria database"}, "values": {"filled_shells": null, "shares_of_the_band_edges_percent": null}, "ground_state": {"method": "r²SCAN+rVV10", "program": "our DFT code", "energy_above_hull_meV_per_atom": 0, "magnetic_order": "antiferromagnetic"}, "notes_on_the_results": {"notes": ["A run for this analysis departs from the ground state's: the energy differs by over 25 meV per atom and the gap between the same k-points is 1.12 eV in place of 1.41. So one of the two isn't converged, or they are in different states. For that reason its figures, which follow, don't count as the crystal's values. Filled states per atom, of the shells that this analysis covers, with their centre, and in brackets their mean energies around the 10% and the 90% mark: K 3p, 6.0 electrons at −13.08 eV (−13.31 to −12.52); Np 6d, 2.3 electrons at −3.17 eV (−11.49 to −1.21); Np 5f, 3.9 electrons at −0.73 eV (−1.53 to −0.10); Se 4p, 4.7 electrons at −1.45 eV (−2.54 to −0.47). Energies are from the valence-band top, and states are counted down to −12 eV, or −17 for K 3p, Np 6d and Se 4p. A shell may have gaps between its marks, and a little weight in a distant band can pull either one far out. The d shell of Np is wide enough to take in part of its neighbours' states, so its count can be too high. The highest energy at which K 3p holds most of the states is −12.65 eV, and the next band begins 0.50 eV above that. In reality the 5f states of Np are much changed by spin–orbit coupling and by correlation, which are left out, so their figures are only a rough guide.", "A run for this analysis departs from the ground state's: the energy differs by over 25 meV per atom and the gap between the same k-points is 1.12 eV in place of 1.41. So one of the two isn't converged, or they are in different states. For that reason its figures, which follow, don't count as the crystal's values. States within 0.3 eV of the valence-band top: 57% Np 5f, 40% Se 4p and 1% Np 6d. The highest filled state itself is 50% Se 4p and 47% Np 5f. States within 0.3 eV of the conduction-band bottom: 86% Np 5f, 10% Se 4p and 2% Np 6d. The lowest empty state itself is 84% Np 5f, 8% Se 4p and 5% Np 6d. The analysis covers only Np 6d, Np 5f and Se 4p, so any other shell, such as the s of K and Np, counts among the other orbitals, however large its part. In reality the 5f states of Np are much changed by spin–orbit coupling and by correlation, which are left out, so their figures are only a rough guide.", "The remaining notes are on the crystal's structure and ground state.", "In rougher runs, whose k-points may differ, another magnetic order lies only 0.3 meV per Np below the one that is given, and has a gap in r²SCAN+rVV10 that is about 0.3 eV narrower. Relaxing the crystal in its magnetic order failed or led to another order, so its structure is not its own minimum."]}, "run_times": {"this_property": ["Our DFT code, r²SCAN+rVV10 single point with density of states, 2 runs (12 atoms, 648-point k-mesh for the density of states, spin-polarised): 3.6 min (4×4×4 k-mesh) and 4.5 min (180 k-points) on 16 vCPUs."]}}